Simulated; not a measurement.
{"series": "Ions by the loss of OEt from BHₙ(OEt), in the gas", "what_changes": "the number of H ligands, n", "about": "These values are gathered from the members' own records, and the series may have further members that aren't given here. A pair of members is compared in the methods that have both. The methods disagree on it if two put it in opposite orders, each by more than any stated margin, and it's otherwise too close to tell if one is within that margin. Signs are counted likewise. A percentage is null where the mean size is within the margin. Agreement between methods doesn't show that they're right.", "quantities": [{"quantity": "the threshold at 0 K of dissociative attachment, with the electron on what is lost, in eV", "methods_and_checks": ["A threshold is the least energy that an electron has to bring for the parts at rest, with no barrier or resonance calculated, and a negative one means that the step gives out energy. Single points in PySCF, in a triple-zeta basis with diffuse functions (quadruple zeta for CCSD(T)), on ωB97X-D3(BJ) structures, with a shared spin–orbit shift and, unless the value is vertical, zero-point energy. A member may never have been made. Each ion has the lowest form that any start reached. Other isomers weren't searched for, and may lie lower. Thresholds of attachment aren't checked against measurements."], "members": [{"member": "e⁻ + B(OEt) → B + OEt⁻", "ωB97M-V": 4.74, "PBE0-D3(BJ)": 4.63, "r²SCAN-D4": 4.53, "B2GP-PLYP-D3(BJ)": 4.6, "CCSD(T)": 4.54}, {"member": "e⁻ + BH(OEt) → BH + OEt⁻", "ωB97M-V": 3.44, "PBE0-D3(BJ)": 3.79, "r²SCAN-D4": 3.87, "B2GP-PLYP-D3(BJ)": 3.6, "CCSD(T)": 3.34}, {"member": "e⁻ + BH2(OEt) → BH2 + OEt⁻", "ωB97M-V": 4.45, "PBE0-D3(BJ)": 4.31, "r²SCAN-D4": 4.16, "B2GP-PLYP-D3(BJ)": 4.35, "CCSD(T)": 4.37}], "agreement": {"margin": 0.05, "all methods": {"on_each_member's_sign": {"agree": 3, "disagree": 0}, "on_each_pair's_order": {"agree": 3, "disagree": 0}}, "PBE0-D3(BJ) against ωB97M-V": {"on_each_member's_sign": {"agree": 3, "disagree": 0}, "on_each_pair's_order": {"agree": 3, "disagree": 0}, "mean_difference": 0.0333, "mean_absolute_difference_as_percent_of_the_mean_size": 4.8, "mean_absolute_difference_in_changes_between_members_as_percent_of_their_mean_size": 37.7}, "r²SCAN-D4 against ωB97M-V": {"on_each_member's_sign": {"agree": 3, "disagree": 0}, "on_each_pair's_order": {"agree": 3, "disagree": 0}, "mean_difference": -0.0233, "mean_absolute_difference_as_percent_of_the_mean_size": 7.4, "mean_absolute_difference_in_changes_between_members_as_percent_of_their_mean_size": 55.4}, "B2GP-PLYP-D3(BJ) against ωB97M-V": {"on_each_member's_sign": {"agree": 3, "disagree": 0}, "on_each_pair's_order": {"agree": 3, "disagree": 0}, "mean_difference": -0.0267, "mean_absolute_difference_as_percent_of_the_mean_size": 3.2, "mean_absolute_difference_in_changes_between_members_as_percent_of_their_mean_size": 23.1}, "CCSD(T) against ωB97M-V": {"on_each_member's_sign": {"agree": 3, "disagree": 0}, "on_each_pair's_order": {"agree": 3, "disagree": 0}, "mean_difference": -0.127, "mean_absolute_difference_as_percent_of_the_mean_size": 3.0, "mean_absolute_difference_in_changes_between_members_as_percent_of_their_mean_size": 9.2}}}, {"quantity": "the threshold at 0 K of dissociative ionisation, in eV", "methods_and_checks": ["A threshold is the least energy that an electron has to bring for the parts at rest, with no barrier or resonance calculated, and a negative one means that the step gives out energy. Single points in PySCF, in a triple-zeta basis with diffuse functions (quadruple zeta for CCSD(T)), on ωB97X-D3(BJ) structures, with a shared spin–orbit shift and, unless the value is vertical, zero-point energy. A member may never have been made. Each ion has the lowest form that any start reached. Other isomers weren't searched for, and may lie lower. The check that follows covers only the members that are marked as within it. On 16 measured thresholds of dissociative ionisation (of halomethanes, three hydrides and three carbonyls), ωB97M-V is off by a mean of 0.25 eV (2.1%), which passes the limit of 3% that was set beforehand, as do its trends."], "members": [{"member": "e⁻ + B(OEt) → B⁺ + OEt + 2 e⁻", "note": "OEt keeps 1 imaginary mode, of up to 64i cm⁻¹, which pushing the atoms that way didn't remove.", "ωB97M-V": 14.53, "PBE0-D3(BJ)": 14.73, "r²SCAN-D4": 14.79, "B2GP-PLYP-D3(BJ)": 14.67, "CCSD(T)": 14.43}, {"member": "e⁻ + BH(OEt) → BH⁺ + OEt + 2 e⁻", "note": "OEt keeps 1 imaginary mode, of up to 64i cm⁻¹, which pushing the atoms that way didn't remove.", "ωB97M-V": 14.73, "PBE0-D3(BJ)": 14.78, "r²SCAN-D4": 14.73, "B2GP-PLYP-D3(BJ)": 14.72, "CCSD(T)": 14.77}, {"member": "e⁻ + BH2(OEt) → BH2⁺ + OEt + 2 e⁻", "note": "OEt keeps 1 imaginary mode, of up to 64i cm⁻¹, which pushing the atoms that way didn't remove.", "ωB97M-V": 14.15, "PBE0-D3(BJ)": 14.2, "r²SCAN-D4": 14.2, "B2GP-PLYP-D3(BJ)": 14.16, "CCSD(T)": 14.24}], "agreement": {"margin": 0.05, "all methods": {"on_each_member's_sign": {"agree": 3, "disagree": 0}, "on_each_pair's_order": {"agree": 2, "disagree": 1}}, "PBE0-D3(BJ) against ωB97M-V": {"on_each_member's_sign": {"agree": 3, "disagree": 0}, "on_each_pair's_order": {"agree": 2, "disagree": 0, "too_close_to_tell": 1}, "mean_difference": 0.1, "mean_absolute_difference_as_percent_of_the_mean_size": 0.7, "mean_absolute_difference_in_changes_between_members_as_percent_of_their_mean_size": 25.9}, "r²SCAN-D4 against ωB97M-V": {"on_each_member's_sign": {"agree": 3, "disagree": 0}, "on_each_pair's_order": {"agree": 2, "disagree": 1}, "mean_difference": 0.103, "mean_absolute_difference_as_percent_of_the_mean_size": 0.7, "mean_absolute_difference_in_changes_between_members_as_percent_of_their_mean_size": 44.8}, "B2GP-PLYP-D3(BJ) against ωB97M-V": {"on_each_member's_sign": {"agree": 3, "disagree": 0}, "on_each_pair's_order": {"agree": 2, "disagree": 0, "too_close_to_tell": 1}, "mean_difference": 0.0467, "mean_absolute_difference_as_percent_of_the_mean_size": 0.4, "mean_absolute_difference_in_changes_between_members_as_percent_of_their_mean_size": 25.9}, "CCSD(T) against ωB97M-V": {"on_each_member's_sign": {"agree": 3, "disagree": 0}, "on_each_pair's_order": {"agree": 3, "disagree": 0}, "mean_difference": 0.01, "mean_absolute_difference_as_percent_of_the_mean_size": 0.5, "mean_absolute_difference_in_changes_between_members_as_percent_of_their_mean_size": 32.8}}}, {"quantity": "the threshold at 0 K of dissociative attachment, with the electron on what remains, in eV", "methods_and_checks": ["A threshold is the least energy that an electron has to bring for the parts at rest, with no barrier or resonance calculated, and a negative one means that the step gives out energy. Single points in PySCF, in a triple-zeta basis with diffuse functions (quadruple zeta for CCSD(T)), on ωB97X-D3(BJ) structures, with a shared spin–orbit shift and, unless the value is vertical, zero-point energy. A member may never have been made. Each ion has the lowest form that any start reached. Other isomers weren't searched for, and may lie lower. Thresholds of attachment aren't checked against measurements."], "members": [{"member": "e⁻ + B(OEt) → B⁻ + OEt", "note": "OEt keeps 1 imaginary mode, of up to 64i cm⁻¹, which pushing the atoms that way didn't remove.", "ωB97M-V": 5.96, "PBE0-D3(BJ)": 5.62, "r²SCAN-D4": 5.45, "B2GP-PLYP-D3(BJ)": 5.99, "CCSD(T)": 5.94}, {"member": "e⁻ + BH(OEt) → BH⁻ + OEt", "note": "OEt keeps 1 imaginary mode, of up to 64i cm⁻¹, which pushing the atoms that way didn't remove.", "ωB97M-V": 4.85, "PBE0-D3(BJ)": 4.87, "r²SCAN-D4": 4.84, "B2GP-PLYP-D3(BJ)": 5.06, "CCSD(T)": 4.89}, {"member": "e⁻ + BH2(OEt) → BH2⁻ + OEt", "note": "The singlet of BH2⁻ lies too close to its triplet to be sure of its spin. OEt keeps 1 imaginary mode, of up to 64i cm⁻¹, which pushing the atoms that way didn't remove.", "ωB97M-V": 5.72, "PBE0-D3(BJ)": 5.37, "r²SCAN-D4": 5.17, "B2GP-PLYP-D3(BJ)": 5.81, "CCSD(T)": 5.77}], "agreement": {"margin": 0.05, "all methods": {"on_each_member's_sign": {"agree": 3, "disagree": 0}, "on_each_pair's_order": {"agree": 3, "disagree": 0}}, "PBE0-D3(BJ) against ωB97M-V": {"on_each_member's_sign": {"agree": 3, "disagree": 0}, "on_each_pair's_order": {"agree": 3, "disagree": 0}, "mean_difference": -0.223, "mean_absolute_difference_as_percent_of_the_mean_size": 4.3, "mean_absolute_difference_in_changes_between_members_as_percent_of_their_mean_size": 33.3}, "r²SCAN-D4 against ωB97M-V": {"on_each_member's_sign": {"agree": 3, "disagree": 0}, "on_each_pair's_order": {"agree": 3, "disagree": 0}, "mean_difference": -0.357, "mean_absolute_difference_as_percent_of_the_mean_size": 6.5, "mean_absolute_difference_in_changes_between_members_as_percent_of_their_mean_size": 48.6}, "B2GP-PLYP-D3(BJ) against ωB97M-V": {"on_each_member's_sign": {"agree": 3, "disagree": 0}, "on_each_pair's_order": {"agree": 3, "disagree": 0}, "mean_difference": 0.11, "mean_absolute_difference_as_percent_of_the_mean_size": 2.0, "mean_absolute_difference_in_changes_between_members_as_percent_of_their_mean_size": 16.2}, "CCSD(T) against ωB97M-V": {"on_each_member's_sign": {"agree": 3, "disagree": 0}, "on_each_pair's_order": {"agree": 3, "disagree": 0}, "mean_difference": 0.0233, "mean_absolute_difference_as_percent_of_the_mean_size": 0.7, "mean_absolute_difference_in_changes_between_members_as_percent_of_their_mean_size": 6.3}}}]}